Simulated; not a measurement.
{"formula": "Cs2MnSe2", "space_group": "Ibam", "property": "altermagnetism and spin splitting", "method": {"name": "r²SCAN+rVV10", "program": "dft", "known_error": "Its classing of a given order agreed with a second analysis for all 137 antiferromagnets in our tests, so it is as sure as the calculated order and structure."}, "notes": ["These values belong to the calculated collinear order, which may well not be the real one, and another order would have others.", "The remaining notes are on the crystal's structure and ground state.", "Without a U, the gap in r²SCAN+rVV10 of a compound with moments on an open d shell can be several times too narrow.", "r²SCAN+rVV10 can choose the wrong magnetic order, or give one to a crystal that really has none."], "structure": {"cell": {"a": 7.535, "b": 14.323, "c": 6.596}, "sites": [["Cs", "8j", 0.1612, 0.3512, 0], ["Mn", "4a", 0, 0, 0.25], ["Se", "8j", 0.1796, 0.0972, 0]], "relaxed_in": "r²SCAN+rVV10", "starting_structure": "a measured one from the Crystallography Open Database"}, "values": {"is_altermagnet": false, "largest_spin_moment_within_a_sphere_μB": 4.21}, "ground_state": {"method": "r²SCAN+rVV10", "program": "dft", "energy_above_hull_meV_per_atom": 0, "magnetic_order": "antiferromagnetic"}, "notes_on_the_results": {"notes": ["In the calculated order, spins are opposed in all of the Mn–Mn pairs at 3.30 Å. The real crystal's pattern can be another.", "It isn't an altermagnet, since an inversion takes one spin's atoms to the other's, which makes the two spins' bands the same at every k-point. None of the orders that were searched is one."]}}